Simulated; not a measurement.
{"formula": "NaCr5S8", "space_group": "Cm", "property": "magnetic ordering temperature, exchange couplings and magnons", "method": {"name": "r²SCAN fit to collinear orders' energies, with a classical Monte Carlo", "program": "The DFT code and UppASD 6.0.2", "known_error": "On insulators in our tests, it came within a quarter of the measured ordering temperature for 8 of 17, and was mostly too high."}, "notes": ["These values belong to the calculated collinear order, which may well not be the real one, and another order would have others.", "The couplings are from the energies of collinear orders, with the relaxed crystal held. 23 runs were made, in cells of up to 28 atoms. The k-meshes have 24 to 60 points.", "In a ferrimagnet the Curie–Weiss temperature describes only the susceptibility far above the transition, and says little about the transition itself.", "The Curie–Weiss temperature is much rougher than an ordering temperature, and can have the wrong sign where couplings compete.", "A coupling's neighbours are the number of such pairs that an atom of its first site has, on average.", "With the same couplings, quantum spins S would have mean-field and Curie–Weiss temperatures (S + 1)/S times as large as these classical ones.", "For Cr, Mn, Fe and Ni, r²SCAN's couplings are about 1.2 to 2.2 times too strong (judging by Alaei et al., arXiv:2504.15764). Classical spins order too low, which partly hides that in the temperature.", "An element's sites are numbered as they come in the structure.", "The remaining notes are on the crystal's structure and ground state.", "r²SCAN can choose the wrong magnetic order, or give one to a crystal that really has none."], "caution": "Some of these results are doubtful; see the notes after them.", "values": {"curie_temperature_K": 114, "mean_field_temperature_K": 195, "curie_weiss_temperature_K": -47, "model_keeps_the_order": true, "magnon_bandwidth_meV": 56, "spin_wave_stiffness_meV_Å2": 248, "exchange_stiffness_pJ_per_m": 1.2, "mean_spins_with_what_they_induce_μB": {"Cr3": 3.0, "Cr5": 3.0, "Cr1": 3.0, "Cr4": 3.0, "Cr2": 3.0}, "chief_couplings": [{"pair": "Cr1–Cr2", "distance_Å": 2.99, "neighbours": 1, "spins": "opposed", "J_meV": -15.1}, {"pair": "Cr5–Cr4", "distance_Å": 2.99, "neighbours": 1, "spins": "opposed", "J_meV": -13.0}, {"pair": "Cr4–Cr2", "distance_Å": 3.27, "neighbours": 2, "spins": "opposed", "J_meV": -10.8}, {"pair": "Cr3–Cr1", "distance_Å": 3.33, "neighbours": 2, "spins": "opposed", "J_meV": -11.4}, {"pair": "Cr3–Cr5", "distance_Å": 3.42, "neighbours": 2, "spins": "parallel", "J_meV": 4.3}, {"pair": "Cr3–Cr3", "distance_Å": 3.47, "neighbours": 2, "spins": "parallel", "J_meV": 3.1}, {"pair": "Cr5–Cr5", "distance_Å": 3.47, "neighbours": 2, "spins": "parallel", "J_meV": 2.8}, {"pair": "Cr4–Cr4", "distance_Å": 3.47, "neighbours": 2, "spins": "parallel", "J_meV": 11.8}, {"pair": "Cr2–Cr2", "distance_Å": 3.47, "neighbours": 2, "spins": "parallel", "J_meV": 5.3}, {"pair": "Cr5–Cr1", "distance_Å": 3.7, "neighbours": 2, "spins": "opposed", "J_meV": -1.3}, {"pair": "Cr3–Cr4", "distance_Å": 4.36, "neighbours": 2, "spins": "opposed", "J_meV": 0.7}, {"pair": "Cr5–Cr2", "distance_Å": 4.42, "neighbours": 2, "spins": "parallel", "J_meV": 3.2}, {"pair": "Cr1–Cr4", "distance_Å": 4.44, "neighbours": 2, "spins": "parallel", "J_meV": 2.9}]}, "structure": {"cell": {"a": 17.991, "b": 3.474, "c": 8.497, "beta": 106.5}, "sites": [["Na", "2a", 0, 0, 0], ["Cr", "2a", 0.1275, 0, 0.4821], ["Cr", "2a", 0.1778, 0, 0.8485], ["Cr", "2a", 0.4733, 0, 0.5087], ["Cr", "2a", 0.766, 0, 0.1748], ["Cr", "2a", 0.815, 0, 0.5418], ["S", "2a", 0.0485, 0, 0.6628], ["S", "2a", 0.2334, 0, 0.357], ["S", "2a", 0.3034, 0, 0.0262], ["S", "2a", 0.3922, 0, 0.6946], ["S", "2a", 0.5531, 0, 0.3221], ["S", "2a", 0.6394, 0, 0.9976], ["S", "2a", 0.7094, 0, 0.6683], ["S", "2a", 0.8943, 0, 0.3628]], "relaxed_in": "r²SCAN", "starting_structure": "a calculated one, made by putting other elements into a structure from the Materials Project or the Crystallography Open Database and relaxing it with the learned potential PET-OMat"}, "ground_state": {"method": "r²SCAN", "program": "dft", "energy_above_hull_meV_per_atom": 13, "magnetic_order": "ferrimagnetic", "kind_of_order_is_decided_in_this_method": false}, "notes_on_the_results": {"notes": ["They are fitted to E = −Σ J e·e over pairs of unit vectors, so a positive J favours parallel spins. There are 17 couplings, out to 4.6 Å, which take in those of longer bonds. Of the couplings, 4 are too small to tell from none, and taken as none. The model lacks a coupling between spins two steps apart along a row of neighbours, at 6.9 Å, which no order in a merely doubled cell can show. The fit misses the energies by 0.31 meV per spin, where those energies span 33 meV per spin.", "All of one atom's couplings add up to: Cr3 +36.0, Cr5 +36.1, Cr1 +46.4, Cr4 +62.4, Cr2 +53.6 meV. In such a sum each counts as positive where it favours this order. In the model, parallel spins lie 29 meV per spin above this order, with the structure held.", "In the model this order is stable against every small turn, so no spiral, canting or other order lies lower. But the coupling that the model lacks, two steps along a row, can turn such an order into a spiral, and usually lowers the ordering temperature. So a spiral isn't ruled out for the crystal.", "The magnons are from linear spin-wave theory without anisotropy. Their stiffness is the geometric mean of three principal values that run from 170 to 310 meV Å².", "The remaining notes are on the crystal's structure and ground state.", "The crystal's relaxation moved far from the starting structure.", "The crystal's relaxation began in space group C2/m with 14 atoms in the primitive cell, and didn't keep that symmetry.", "The magnetic order is undecided, since the lowest states are too close to rank with confidence.", "Against the structure on which the magnetic orders were first compared, the lowest one's relaxation strains the crystal by up to 1.3% and shifts atoms by up to 0.51 Å.", "Without a U, the gap in r²SCAN of a compound with moments on an open d shell can be several times too narrow."]}, "run_times": {"this_property": ["r²SCAN single point, 14 runs (14 atoms, 60 k-points, spin-polarised): 29 to 40 s each on 4 vCPUs (Intel Xeon), summing to 7.7 min.", "r²SCAN single point, 9 runs (28 atoms, 24 k-points, spin-polarised): 19 to 45 s each on 16 vCPUs (Intel Xeon), summing to 4.0 min.", "UppASD, classical Heisenberg Monte Carlo temperature scan with the model's ground state and spin waves (5 spins and 20 couplings per cell, supercells of some thousands of spins): 18 s on 16 vCPUs (Intel Xeon).", "Together these used 1.7 vCPU-hours."]}}